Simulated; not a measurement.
{"film": "amorphous Ga–Zn oxide (Ga:Zn = 5:1)", "defect": "a proton", "series": "Protons in whole cells of amorphous In–Ga–Zn oxides, from film to film", "method": "Plane-wave PAW DFT in our DFT code, at the one k-point (¼, ¼, ¼) and at the film's own fixed lattice. r²SCAN found the structures, with the middle of a smooth cutoff at 330 eV in the searches and then at 540 eV. HSE06, DD-PBE0 and HISS are single points at those structures, at 510 eV. DD-PBE0 has 1/ε∞ = 0.309 of exact exchange, by the film's calculated ε∞, and HISS is a double range-separated hybrid. An even number of electrons was relaxed without spin, and then tested for a lower magnetic state in r²SCAN, but not in the hybrids. \"HSE06, relaxed\" has each structure converged again in HSE06. The search alone was at the k-point (½, ½, ½). A site is named by the metals about its O in the perfect film. The proton was relaxed from three starts on every O, and from more on the lower ones, with no anneal of the film. The hydride was relaxed in holes throughout the cell, and again about the lowest. A minimum or a hop wasn't kept if its atoms that move over 0.5 Å are 20 or more, and form a chain across the cell, and so join their own images. A glass can relax for good when it's disturbed. So at low or limiting minima the defect was undone and the film relaxed, and any gain of over 0.05 eV was added back there, and at each minimum that is nearer to that film than to the first. That test can miss a gain, so a low site may still owe some of its depth to one. It can also find a gain that a form hadn't taken, which puts that form too high. At −1, H was also searched throughout the cell as a hydroxyl beside two electrons that metals trap, mostly by drawing two metals together as the O between them made way. That search was at (¼, ¼, ¼), and passed over any form whose undoing left the glass itself lower. Each such form has its own correction for images. It had no hops, so how fast it arises is unknown. The table's energies are r²SCAN single points at 540 eV on the search's structures. An O's lowest minimum may also be one that the search for hops came upon, and the low sites were searched hardest. The cell's lowest were relaxed again at 540 eV. A linear fit of ours, of the hybrids' energies to interatomic distances, then picked any further minima of charge +1 that a hybrid might put under the lowest, and up to three of those were converged too. One was passed over if it lay in another relaxed film, or if its own or a neighbour's undoing showed a gain in r²SCAN, or by that fit one of over half its depth in a hybrid. No value is the fit's. A formation energy has the Fermi level at the same method's conduction edge, with the atoms at rest, counts O from ½O₂ and H from ½H₂, and has Kumagai and Oba's correction for a charge's images, as the mean over the cell's converged structures at that charge. The level is the Fermi level at which the lowest forms that were found at the two charges tie, wherever they lie in the cell. It's counted from that edge, so one in the gap is negative. Lengths, charges and harmonic wavenumbers are r²SCAN's. In, Ga and Zn count as bonded to O within 2.65, 2.35 and 2.5 Å, and to H within 2.45, 2.2 and 2.25. A bond to O is broken or made if it passes that by 0.15 Å on both sides.", "film's_making": "The film is modelled by 8 cubic, periodic and stoichiometric cells of 174 atoms, with no surface and no hydrogen of their own. A learned potential cooled each from a melt, at 10 K/ps from 1,900 to 700 K, at no pressure. r²SCAN relaxed the cells to zero pressure, though a cube keeps a shear stress of about 1 GPa, and aged them: it put a vacancy (neutral, and +2) or a proton at each O, or a hydride beside each metal atom, relaxed, undid that and relaxed again, and kept any form that was over 0.04 eV lower with no O–O or metal–metal bond. A wider search can still find lower ones. A sputtered or ALD film isn't made so, and its structure may differ.", "known_errors": "In six cells of different compositions, r²SCAN's search for the proton went on with more starts at every O and about 70% more hops, which lowered the lowest site in one, by 0.06 eV. An anneal by a learned potential, of 32 ps at up to 900 K, then led to a deeper site in two, by 0.12 and 0.18 eV (9 and 15% of the long-range barrier), or in all six, by up to 0.5, if changes that span the cell count. None of those cells was of lowered density. Some of a site's depth in a hybrid may be a gain of the film's that r²SCAN lacks. The remaining tests were of defects at single sites in such films. Forms in five compositions were relaxed again in cells eight times as large, in r²SCAN at the lower cutoff and with no new search. Some bare vacancies then gave their electrons to the band, and fell by 0.4 to 1.5 eV (30% of r²SCAN's gap or more), so the small cell can hold forms that a film wouldn't. They were all three neutral ones whose filled level lay within 0.3 eV of the conduction edge, three of 13 from there to 0.7, and seven of nine at +1 within 0.6, but none of 13 deeper forms. With electrons kept at the defect, 39 levels moved by 0.05 eV (root mean square; 4% of that gap), and 81 formation energies by 0.06, but 20 others, in which more than five atoms move over 0.5 Å, by 0.18 (15%). At the same structures, 16 r²SCAN levels differed in VASP by 0.04 eV, and 40 formation energies by 0.07 (root mean squares; 3 and 5% of the gap). From each method's conduction edge, 29 levels lay on average 0.57 eV higher in r²SCAN than in the RPA with G₀W₀'s edge, and 0.40 higher in HSE06 (19 and 14% of G₀W₀'s gap). DD-PBE0's and HISS's differed from the RPA's by 2 and 5% of it (root mean squares), though their gaps are 17% wider. Those tests were made before the hydroxyl was searched at −1. With about twice the starts its energy stayed within 0.05 eV at 17 of 24 sites, fell at six, by up to 0.3 eV (about 25% of r²SCAN's gap), and rose at one, by 0.4. A site then also starts from the whole cell's other minima, which lowered about one in eight, by a median of 0.3 eV and up to 1.2. Others may be missed by as much. In cells eight times as large, 20 forms with two electrons trapped beside one H were relaxed again too. Five of the nine whose filled level lay over r²SCAN's conduction edge or within 0.3 eV of it gave them to the band, but none of 11 deeper ones. With their electrons kept, their levels moved by 0.05 eV (root mean square; 3% of r²SCAN's gap). With the hydroxyl, 13 r²SCAN levels differed in VASP by 0.02 eV (2% of the gap), and 11 lay on average 0.57 eV over the RPA's, HSE06's 0.36 over, DD-PBE0's 0.04 under and HISS's 0.06 over (19, 12, 1 and 2% of G₀W₀'s gap). The correction for images puts its whole charge at the H, which by a model of two point charges lowers its level by about 0.02 eV.", "lab_check": "We found no measured thermodynamic level or formation energy of this defect in an amorphous film, so those and their trends with composition are unchecked. r²SCAN and HSE06 make H a shallow donor in crystalline ZnO, In₂O₃ and β-Ga₂O₃, as H or muonium is observed to be, while DD-PBE0 and HISS put its (+1/−1) level 0.3 eV under β-Ga₂O₃'s conduction edge. In dense amorphous InGaZnO₄ each method makes the lowest H⁺ stabler than the lowest H⁻ up to the conduction edge, in all eight cells, and in HSE06 no neutral atom was stable at any of 58 sites, as measured carriers and muons imply. A hydroxyl beside two trapped electrons, which was searched after that check, is stabler than the cell's lowest H⁺ at the edge in one of them in DD-PBE0 and HISS, and in none in r²SCAN or HSE06. With no bar set, H⁻'s filled level there (at the 50 or so sites where it stood out from the valence band) was on average 27% shallower in HSE06 than a measured state that grows with H but may be OH's, and 3 to 6% deeper in HISS and DD-PBE0. Five of hydrogen's harmonic wavenumbers in crystalline ZnO and In₂O₃ were 5.3% from measured ones in r²SCAN (root mean square, with the stretches' anharmonicity taken out), which just misses our bar of 5%. HSE06's gap of amorphous InGaZnO₄ is 21% under measured ones, and DD-PBE0's and HISS's are 8 to 9% over.", "cell": {"name": "cell 5", "atoms": "Ga60 Zn12 O102", "side_Å": 12.83, "film's_density_g/cm³": 5.2, "defects_per_cm³": "5e+20"}, "table_in_r²SCAN": {"columns": "the O and its metals; and at its lowest minimum, H's distances to that O and to the next in Å, the furthest move of an atom of the film in Å, and the energy. Energies are in eV, over the table's lowest.", "rows": ["72 Ga3 0.972 2.29 1.0 0.83", "73 Ga2 0.984 1.72 0.4 0.00", "74 Ga2Zn 0.991 1.63 1.0 0.85", "75 Ga3 1.004 1.79 0.5 0.84", "76 Ga3 1.084 1.35 0.9 0.58", "77 Ga2 0.977 1.92 0.4 0.20", "78 Ga3 0.974 2.40 0.5 1.31", "79 Ga3 0.990 1.59 0.9 0.45", "80 Ga3 0.978 1.97 0.5 0.30", "81 Ga3 0.974 2.06 0.5 0.77", "82 Ga2Zn 0.973 2.32 0.5 0.77", "83 Ga3 0.964 2.11 0.6 1.07", "84 Ga3 0.981 2.25 0.6 1.11", "85 Ga3Zn 0.976 2.37 0.7 1.62", "86 Ga3 0.972 2.17 0.8 0.33", "88 Ga3 0.971 2.14 1.0 0.65", "89 Ga3Zn 1.022 1.52 0.7 0.96", "90 Ga3 0.975 2.09 0.5 0.92", "91 Ga3 1.008 1.65 1.0 0.53", "92 Ga3 0.977 2.15 0.5 1.01", "93 Ga3 0.984 2.00 0.5 1.13", "94 Ga4 1.031 1.44 1.6 0.46", "95 Ga3 0.988 1.96 0.2 0.80", "96 Ga3 0.983 1.87 1.2 0.87", "97 Ga2Zn 0.976 2.23 0.8 0.45", "98 Ga2Zn 1.019 1.67 0.6 0.69", "99 Ga2Zn 0.980 1.89 1.3 0.03", "100 Ga3Zn 0.992 1.74 0.6 0.78", "101 Ga2Zn 0.976 2.16 0.5 0.35", "102 Ga3 1.065 1.37 1.3 0.38", "103 Ga3 0.972 2.56 0.5 0.97", "104 Ga3 0.976 2.07 0.4 0.95", "105 Ga2Zn2 0.983 1.97 0.6 0.50", "106 Ga3 1.009 1.54 0.7 0.47", "107 Ga2Zn 0.971 2.48 0.9 1.05", "108 Ga3 1.019 1.51 0.4 1.30", "109 Ga3 0.974 2.37 0.3 0.94", "110 Ga3 1.020 1.60 0.5 1.13", "111 Ga3 0.977 2.32 1.0 0.70", "112 Ga3 0.983 1.94 0.6 1.09", "113 Ga2Zn 0.998 1.68 0.9 0.84", "114 Ga3 1.011 1.70 0.5 0.86", "115 Ga3 0.975 2.28 0.4 1.24", "116 Ga2Zn2 0.971 2.25 0.6 0.43", "117 Ga3 0.980 1.75 0.8 0.77", "118 GaZn2 0.976 2.37 0.9 0.28", "119 Ga3 0.982 1.93 0.7 0.83", "120 Ga2Zn 0.981 2.09 0.9 0.33", "121 Ga2Zn 0.988 2.06 0.5 0.72", "122 Ga3 0.972 2.28 0.5 0.86", "123 Ga2Zn 0.977 2.15 0.5 0.72", "124 Ga2Zn 1.006 1.74 0.5 1.30", "125 Ga3Zn 0.968 2.41 0.7 0.87", "126 Ga3 1.017 1.68 0.9 0.64", "127 Ga3 0.978 2.05 0.5 1.09", "128 Ga2Zn 1.039 1.49 0.6 0.49", "129 Ga3 0.977 2.52 0.6 1.31", "130 Ga3 0.991 2.04 0.3 1.10", "131 Ga2Zn 0.991 1.73 0.5 0.88", "132 Ga3Zn 1.041 1.52 0.7 1.31", "133 Ga2Zn 0.997 1.62 0.4 0.62", "134 Ga3 0.997 1.96 0.6 1.34", "135 Ga2Zn 1.024 1.49 0.6 0.39", "136 Ga2Zn 1.028 1.59 0.4 1.14", "137 Ga2Zn 1.050 1.46 0.8 0.91", "138 GaZn2 0.996 1.68 0.8 0.38", "139 Ga3 0.997 1.72 0.6 0.67", "140 Ga4 0.976 1.97 0.5 1.34", "141 Ga2Zn 0.977 2.52 0.5 1.21", "142 Ga3 0.963 2.14 1.0 0.25", "143 Ga2Zn 0.976 2.30 0.5 0.61", "144 Ga2Zn 1.000 1.75 0.5 0.43", "145 Ga3 0.988 1.76 0.7 0.72", "146 Ga2Zn 0.983 1.92 0.8 0.76", "147 Ga2Zn 0.971 2.23 0.2 0.62", "148 Ga4 0.979 2.00 0.8 0.65", "149 Ga3 0.971 2.51 1.0 1.48", "150 Ga2Zn 1.008 1.68 1.0 0.42", "151 Ga3 0.974 2.11 0.5 0.81", "152 Ga2Zn 0.975 1.99 1.0 0.36", "153 Ga3 0.972 2.52 0.3 1.35", "154 Ga2Zn 0.974 2.02 0.5 0.46", "155 Ga3 1.009 1.62 1.1 0.49", "156 GaZn2 0.979 2.12 0.3 0.58", "157 Ga2Zn 0.997 1.75 0.5 0.88", "158 Ga3 0.998 1.69 1.1 0.75", "159 Ga2Zn 0.972 2.25 0.4 0.59", "160 Ga2Zn 1.009 1.55 0.8 0.74", "161 Ga2Zn 0.981 2.09 0.4 1.22", "162 Ga3 0.995 1.97 0.4 1.19", "163 Ga3 1.019 1.77 0.5 1.19", "164 Ga3 0.982 1.84 0.8 0.66", "165 GaZn2 0.988 1.87 1.5 0.23", "166 Ga3 1.026 1.56 0.6 0.78", "167 Ga2Zn 0.974 2.08 1.3 0.89", "168 Ga2Zn 0.986 2.02 0.4 1.21", "169 Ga2Zn 0.983 1.85 0.4 0.50", "170 Ga3Zn 1.015 1.66 1.6 0.49", "171 Ga3 1.000 1.53 1.6 0.27", "172 Ga3 0.994 1.75 0.6 0.63", "173 Ga3 0.994 1.65 0.5 0.87"], "mean_eV": 0.77, "standard_deviation_eV": 0.34, "mean_by_metals_eV": {"GaZn2": "0.37 at 4 sites", "Ga2Zn": "0.71 at 33 sites", "Ga4": "0.82 at 3 sites", "Ga3": "0.86 at 51 sites", "Ga3Zn": "1.01 at 6 sites"}}, "O_on_which_no_minimum_was_kept": {"Ga3": 1}, "cell's_gap_eV": {"r²SCAN": 2.24, "HSE06": 3.39, "DD-PBE0": 4.71, "HISS": 4.43, "HSE06, relaxed": 3.41}, "lowest_at_charge_+1": [{"site": "O 73 (Ga2)", "its_metals_in_the_perfect_film_(and_how_many_O_each_has)": "Ga at 1.79 Å (5 O), Ga at 1.83 Å (5 O)", "hydrogen_is": "a hydroxyl", "hydrogen": [{"nearest_O_Å": 0.984, "next_O_Å": 1.72, "between_those_O_Å": 2.69, "nearest_O's_metals": "Ga at 1.87 Å (5 O), Ga at 1.96 Å (5 O)", "Bader_charge_e": 0.62}], "H's_wavenumbers_cm⁻¹": [3291, 1184, 822], "film's_change": {"furthest_move": "Zn by 0.42 Å", "bonds_broken": "1 Zn–O"}, "atoms_within_3.5_Å_xyz": "H 0.00 0.00 0.00; O 0.87 -0.45 -0.13; O -1.31 1.05 0.37; Ga 0.66 -2.26 -0.52; Ga 2.25 0.80 -0.76; Ga -0.89 0.94 2.21; Ga -0.79 2.30 -0.93; O -0.85 -1.57 -1.95; O 1.07 2.33 -0.69; O 0.11 -0.56 2.61; Zn -0.05 0.07 -2.91; O 1.82 0.26 -2.51; O -1.34 1.43 -2.43; Ga 1.81 0.42 2.57; Ga -2.38 -1.93 -0.80; O 2.89 0.86 1.10; O -0.97 -3.08 0.10; O -2.87 -1.23 0.85; O 0.54 1.99 2.56; Ga -3.18 0.57 0.70; O 1.62 -2.89 1.03", "formation_energy_eV": {"r²SCAN": -0.41, "HSE06": -0.17, "DD-PBE0": 0.36, "HISS": 0.17, "HSE06, relaxed": -0.13}}, {"site": "O 73 (Ga2)", "its_metals_in_the_perfect_film_(and_how_many_O_each_has)": "Ga at 1.79 Å (5 O), Ga at 1.83 Å (5 O)", "hydrogen_is": "a hydroxyl", "hydrogen": [{"nearest_O_Å": 0.986, "next_O_Å": 1.71, "between_those_O_Å": 2.68, "nearest_O's_metals": "Ga at 1.86 Å (5 O), Ga at 1.96 Å (5 O)", "Bader_charge_e": 0.62}], "H's_wavenumbers_cm⁻¹": [3258, 1186, 838], "film's_change": {"furthest_move": "O by 0.46 Å", "bonds_broken": "1 Ga–O and 1 Zn–O", "bonds_made": "2 Ga–O"}, "atoms_within_3.5_Å_xyz": "H 0.00 0.00 0.00; O 0.87 -0.45 -0.11; O -1.29 1.04 0.40; Ga 0.70 -2.27 -0.49; Ga 2.26 0.77 -0.74; Ga -0.87 0.90 2.23; Ga -0.79 2.34 -0.87; O 1.08 2.29 -0.69; O -0.84 -1.56 -1.97; O 0.13 -0.60 2.63; Zn -0.03 0.11 -2.89; O -1.32 1.46 -2.39; O 1.84 0.22 -2.50; Ga -2.36 -1.92 -0.81; Ga 1.84 0.40 2.59; O -2.84 -1.25 0.86; O 2.91 0.83 1.11; O -0.95 -3.10 0.06; Ga -3.16 0.55 0.74; O 0.57 1.96 2.59; O 1.65 -2.87 1.05", "formation_energy_eV": {"r²SCAN": -0.4, "HSE06": -0.17, "DD-PBE0": 0.35, "HISS": 0.17, "HSE06, relaxed": -0.14}}, {"site": "O 99 (Ga2Zn)", "its_metals_in_the_perfect_film_(and_how_many_O_each_has)": "Ga at 1.84 Å (4 O), Ga at 1.86 Å (5 O), Zn at 2.01 Å (4 O)", "hydrogen_is": "a hydroxyl", "hydrogen": [{"nearest_O_Å": 0.981, "next_O_Å": 1.89, "between_those_O_Å": 2.87, "nearest_O's_metals": "Ga at 1.90 Å (4 O), Ga at 1.91 Å (5 O)", "Bader_charge_e": 0.62}], "H's_wavenumbers_cm⁻¹": [3424, 1117, 790], "film's_change": {"furthest_move": "Zn by 1.29 Å", "move_over_0.5_Å": "1 Zn", "bonds_broken": "2 Zn–O", "bonds_made": "1 Zn–O"}, "atoms_within_3.5_Å_xyz": "H 0.00 0.00 0.00; O 0.31 -0.64 -0.67; O -0.38 1.25 1.37; Ga 0.49 0.12 -2.40; Ga 2.00 -1.41 -0.21; O 2.25 0.00 1.29; O -2.61 -0.21 -0.35; O 0.16 -1.81 2.02; Ga 1.42 1.62 1.71; Zn -1.02 -0.31 2.55; O 1.38 1.63 -2.04; Ga -1.40 2.60 0.61; O -1.70 2.38 -1.24; Ga -2.46 0.84 -1.84; O -1.26 0.18 -3.05; O 3.13 -0.45 -1.29; O 2.18 2.63 0.40", "formation_energy_eV": {"r²SCAN": -0.37, "HSE06": -0.1, "DD-PBE0": 0.43, "HISS": 0.25, "HSE06, relaxed": -0.08}}], "lowest_H⁻_at_charge_−1,_from_172_starts": [{"hydrogen_is": "H on metal", "hydrogen": [{"nearest_O_Å": 2.572, "its_metals": "Ga at 1.53 Å (3 O)", "Bader_charge_e": -0.35}], "H's_wavenumbers_cm⁻¹": [2015, 797, 634], "film's_change": {"furthest_move": "O by 0.70 Å", "move_over_0.5_Å": "1 O", "bonds_broken": "1 Ga–O and 1 Zn–O", "bonds_made": "2 Ga–O"}, "atoms_within_3.5_Å_xyz": "H 0.00 0.00 0.00; Ga -0.30 -0.56 -1.39; O 0.45 -2.53 0.05; Ga -0.46 -2.07 1.58; O 1.46 1.72 -1.56; O -2.57 0.99 -0.09; O 0.06 -0.64 2.69; O -1.31 0.77 -2.37; O -0.32 2.30 1.64; O -2.17 -1.56 1.07; Ga -1.55 2.48 0.35; O 1.01 -0.73 -2.71; O -1.44 -1.98 -1.88; Ga -0.08 2.17 -2.41; Ga 2.50 0.32 -2.36", "formation_energy_eV": {"r²SCAN": 0.25, "HSE06": 0.02, "DD-PBE0": -0.57, "HISS": -0.47, "HSE06, relaxed": 0.01}}, {"hydrogen_is": "H on metal", "hydrogen": [{"nearest_O_Å": 2.571, "its_metals": "Ga at 1.53 Å (3 O)", "Bader_charge_e": -0.35}], "H's_wavenumbers_cm⁻¹": [2020, 795, 631], "film's_change": {"furthest_move": "O by 0.71 Å", "move_over_0.5_Å": "1 O", "bonds_broken": "1 Ga–O and 2 Zn–O", "bonds_made": "1 Ga–O"}, "atoms_within_3.5_Å_xyz": "H 0.00 0.00 0.00; Ga -0.30 -0.54 -1.40; O 0.44 -2.53 0.05; Ga -0.48 -2.08 1.58; O 1.45 1.72 -1.57; O -2.56 1.00 -0.07; O 0.05 -0.65 2.68; O -1.32 0.79 -2.36; O -0.25 2.33 1.58; O -2.19 -1.55 1.09; Ga -1.53 2.49 0.34; O 1.01 -0.73 -2.71; O -1.45 -1.97 -1.87; Ga -0.08 2.18 -2.43; Ga 2.49 0.33 -2.36", "formation_energy_eV": {"r²SCAN": 0.25, "HSE06": 0.03, "DD-PBE0": -0.55, "HISS": -0.47, "HSE06, relaxed": 0.02}}], "level_(+1/−1)_with_H⁻_alone_at_−1,_from_the_conduction_edge_eV": {"r²SCAN": 0.33, "HSE06": 0.09, "DD-PBE0": -0.46, "HISS": -0.32, "HSE06, relaxed": 0.07}, "methods_agree_on_its_sign": false, "lowest_hydroxyls_beside_two_trapped_electrons_at_charge_−1,_from_348_starts": [{"hydrogen_is": "a hydroxyl", "hydrogen": [{"nearest_O_Å": 0.966, "next_O_Å": 2.46, "between_those_O_Å": 3.3, "nearest_O's_metals": "Ga at 1.93 Å (5 O), Zn at 2.02 Å (5 O)", "Bader_charge_e": 0.58}], "trapped_electrons": {"of_the_highest_filled_level": "Ga with 3 O has 28% (and gains 0.81 e), Zn with 3 O has 20% (and gains 0.35 e)", "closest_of_those_metals": "Ga–Zn at 2.46 Å, against 3.07 in the perfect film"}, "H's_wavenumbers_cm⁻¹": [3726, 986, 488], "film's_change": {"furthest_move": "O by 1.86 Å", "move_over_0.5_Å": "3 O", "bonds_broken": "3 Ga–O and 3 Zn–O", "bonds_made": "3 Ga–O"}, "atoms_within_3.5_Å_xyz": "H 0.00 0.00 0.00; O -0.73 -0.15 -0.62; O 2.18 1.07 0.33; Ga -0.96 1.22 -1.95; Zn -1.74 -1.80 -0.03; O 0.29 -0.45 2.75; Zn 2.50 0.12 -1.36; O -0.26 -2.71 0.85; O 1.59 -1.52 -1.87; O 0.10 2.67 -1.10; Ga -1.22 0.70 2.55; Zn 1.08 -2.82 -0.55; Ga 1.43 2.72 0.32; Zn -2.44 1.97 0.83; O -2.71 1.65 -1.28; Ga 0.22 -2.29 2.55; O -0.43 0.20 -3.42", "formation_energy_eV": {"r²SCAN": 0.09, "HSE06": -0.16, "DD-PBE0": -0.7, "HISS": -0.53, "HSE06, relaxed": -0.19}}, {"hydrogen_is": "a hydroxyl", "hydrogen": [{"nearest_O_Å": 0.967, "next_O_Å": 2.06, "between_those_O_Å": 2.94, "nearest_O's_metals": "Ga at 1.91 Å (5 O), Ga at 2.12 Å (5 O)", "Bader_charge_e": 0.59}], "trapped_electrons": {"of_the_highest_filled_level": "Ga with 3 O has 23% (and gains 0.63 e), Ga with 3 O has 18% (and gains 0.58 e)", "closest_of_those_metals": "Ga–Ga at 2.43 Å, against 3.17 in the perfect film"}, "H's_wavenumbers_cm⁻¹": [3697, 963, 590], "film's_change": {"furthest_move": "O by 1.91 Å", "move_over_0.5_Å": "1 O and 1 Ga", "bonds_broken": "4 Ga–O and 2 Zn–O", "bonds_made": "3 Ga–O"}, "atoms_within_3.5_Å_xyz": "H 0.00 0.00 0.00; O -0.28 0.27 -0.88; O -0.38 -0.96 1.78; O -0.43 2.25 0.78; Ga -0.67 -1.09 -2.17; Ga -1.66 1.84 -0.55; O -0.15 -2.51 -0.87; Ga -0.95 -2.46 0.76; Ga 1.40 -1.07 2.50; O -2.99 0.55 -0.86; Zn 1.16 2.90 -0.46; O 2.65 1.75 0.10; O 1.97 -2.32 1.24; Zn 2.91 -1.53 -0.22; O -2.69 -1.98 0.33; Ga -1.59 -0.36 3.04; O -0.65 2.86 -1.86", "formation_energy_eV": {"r²SCAN": 0.35, "HSE06": 0.11, "DD-PBE0": -0.39, "HISS": -0.19, "HSE06, relaxed": 0.03}}], "that_level_with_the_lower_of_H⁻_and_a_hydroxyl_beside_two_trapped_electrons_eV": {"r²SCAN": 0.25, "HSE06": 0.0, "DD-PBE0": -0.52, "HISS": -0.35, "HSE06, relaxed": -0.03}, "methods_agree_on_that_one's_sign": false, "notes": ["The defect was undone at 29 minima of charge +1, and the film gained under 0.05 eV at each."], "run_times": ["rough r²SCAN relaxations of a search, in our DFT code, 174 runs (174 to 175 atoms): 95 to 2,908 s each on 4 vCPUs (AMD EPYC, Intel Xeon).", "r²SCAN single points at the search's sites, with the search for lower states, in our DFT code, 5 runs (175 atoms): 46 to 131 s each on one H100.", "r²SCAN relaxation and single point, in our DFT code, 14 runs (174 to 175 atoms): 148 to 816 s each on 8 vCPUs (AMD EPYC, AMD EPYC 9755, Intel Xeon).", "single points in HSE06, DD-PBE0, HISS, with the search for lower states, in our DFT code, 24 runs (174 to 175 atoms): 38 to 75 s each on one H100.", "HSE06 relaxation and single point, in our DFT code, 12 runs (174 to 175 atoms): 21 to 30 s each on one H100.", "single points in r²SCAN, HSE06, DD-PBE0, HISS, with the search for lower states, in our DFT code (174 atoms): 126 s on one H100.", "single points in HSE06, with the search for lower states, in our DFT code (174 atoms): 47 s on one H100.", "the whole cell's rough r²SCAN force constants, by finite differences, in our DFT code, 19 runs (175 atoms): 124 to 197 s each on one H100.", "r²SCAN saddle search and single point, in our DFT code, 12 runs (175 atoms): 174 to 814 s each on 8 vCPUs (AMD EPYC, Intel Xeon).", "HSE06 saddle search and single point, in our DFT code, 12 runs (175 atoms): 26 to 49 s each on one H100.", "the molecule H₂ in each method, in our DFT code (2 atoms): 41 s on one H200.", "r²SCAN force constants by finite differences, in our DFT code, 11 runs (175 atoms): 249 to 1,238 s each on 8 vCPUs (AMD EPYC, AMD EPYC 9755, Intel Xeon)."]}